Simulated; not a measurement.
{"formula": "NdOs4P12", "space_group": "Im-3", "property": "surface energy and work function", "of": {"face": "(1 1 0)", "terminations": ["half a plane of P, with Os2P2 at 0.82 Å beneath it as cut", "half a plane of P, with P at 0.82 Å beneath it as cut"]}, "method": {"name": "r²SCAN on a slab", "program": "our DFT code", "known_error": "In our r²SCAN tests, work functions were 0.2 eV too low on average and up to 0.7 (37 faces of 16 crystals), and five elements' mean surface energies within 21% of measurement; compounds' are untested."}, "notes": ["The surface stress is rough: in our test on one face of a metal, it went from 0.8 to 1.9 N/m with the mesh and the thickness.", "The cut leaves half of one plane on each side, and a face that ends in a whole plane can have very different values.", "The cut breaks 8.6 Os–P (2.37 Å), 6.5 P–P (2.32 Å), 4.3 Nd–Os (3.51 Å) and 4.3 Nd–P (3.12 Å) bonds per nm², for the two new faces together.", "The slab's two sides differ, so its energy and stress are their means, and any pair of numbers is in the order of the terminations.", "The slab is bare and stoichiometric. A learned potential (PET-OMat) chose its cut and starting positions, from which r²SCAN relaxed it, with its middle held. A reconstruction may have been missed, and no other thickness was tried.", "The values leave out spin–orbit coupling.", "The remaining notes are on the crystal's structure and ground state.", "Nd is calculated as trivalent, with its 4f electrons held in the core, so their moment and levels are left out. Its PAW file is pslibrary's, regenerated with an added f projector that was set by agreement with VASP.", "The ground state's values with spin–orbit coupling are our DFT code's without it, plus the changes that VASP finds in r²SCAN, since our DFT code can't add it with our PAW files that hold 4f electrons in the core."], "values": {"mean_surface_energy_J_per_m2": 1.74, "work_function_eV": [4.81, 5.15], "mean_tensile_surface_stress_averaged_over_directions_N_per_m": -0.2, "outer_atoms_move_out_from_slab_middle_A": [{"P": -0.14}, {"P": -0.01}]}, "structure": {"cell": {"a": 8.099}, "sites": [["Nd", "2a", 0, 0, 0], ["Os", "8c", 0.25, 0.25, 0.25], ["P", "24g", 0, 0.1431, 0.357]], "relaxed_in": "r²SCAN", "starting_structure": "a calculated one from the Materials Project", "slab": {"atoms": 68, "thickness_A": 11.5, "surface_cell": {"a": 7.01, "b": 13.43, "gamma": 100.0}}}, "ground_state": {"method": "r²SCAN", "program": "our DFT code", "energy_above_hull_meV_per_atom": 15, "magnetic_order_without_4f_moments": "none"}, "notes_on_the_results": {"notes": ["Another cut of this face gives 1.68 J/m², as the mean of its two sides."]}, "run_times": {"this_property": ["The learned potential PET-OMat, first guess at the structure, which DFT may not use (17 atoms): 9 s on 4 vCPUs (AMD EPYC).", "The learned potential PET-OMat, screening and relaxations of candidate slabs, 4 runs: from 89 s (at most 112 atoms, 1 face) to 3.6 min (at most 112 atoms, 7 faces) on 16 vCPUs (AMD EPYC), summing to 9.5 min.", "Our DFT code, r²SCAN relaxation in a fixed cell, 5 runs (cell with vacuum): from 35 s (51 atoms, 25 k-points, 6 steps) to 6.8 min (68 atoms, 24 k-points, 11 steps) on 16 vCPUs, summing to 14 min.", "Our DFT code, r²SCAN single point, 9 runs: from 45 s (17 atoms, 768 k-points) to 3.0 min (68 atoms, 40 k-points, cell with vacuum) on 16 vCPUs, summing to 14 min.", "Together these used 10 vCPU-hours.", "These runs were for 5 cuts of its faces together."]}}